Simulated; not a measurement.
{"formula": "Ga5As3S3", "space_group": "Pmm2", "property": "point defect", "of": {"defect": "As vacancy", "site": ["As", "1c", 0.5, 0, 0.2597]}, "method": {"name": "DD-RSH-CAM supercell at one k-point, with the atoms held where r²SCAN left them after a search in PBEsol, and corrected for its size", "program": "VASP 6.6.1, with our DFT code for the band gap and the permittivities, and pydefect 0.10.1 for the correction", "known_error": "Seven anion vacancies' levels were 0.2 eV from measured ones on average."}, "notes": ["The remaining notes are on the crystal's structure and ground state.", "The gap in r²SCAN is typically 20 to 30% too narrow, by our tests."], "caution": "Some of these results are doubtful; see the notes after them.", "values": {"host_band_gap_eV": 1.98, "stable_charges": [3, 1, -1, -3], "further_charges_may_be_stable": true, "transition_levels": [{"charges": "+3/+1", "above_valence_band_eV": 0.04, "below_conduction_band_eV": 1.94}, {"charges": "+1/-1", "above_valence_band_eV": 0.94, "below_conduction_band_eV": 1.04}, {"charges": "-1/-3", "above_valence_band_eV": 1.73, "below_conduction_band_eV": 0.25}]}, "structure": {"cell": {"a": 3.884, "b": 11.606, "c": 5.577}, "sites": [["Ga", "1a", 0, 0, 0], ["Ga", "2g", 0, 0.3454, 0.0274], ["Ga", "2h", 0.5, 0.1748, 0.5042], ["As", "1c", 0.5, 0, 0.2597], ["As", "2g", 0, 0.1767, 0.7627], ["S", "1b", 0, 0.5, 0.7964], ["S", "2h", 0.5, 0.3401, 0.2738]], "relaxed_in": "r²SCAN", "starting_structure": "a calculated one, made by putting other elements into a structure from the Materials Project or the Crystallography Open Database and relaxing it with the learned potential PET-OMat"}, "ground_state": {"method": "r²SCAN", "program": "our DFT code", "energy_above_hull_meV_per_atom": 20, "magnetic_order": "none"}, "notes_on_the_results": {"notes": ["Charges from +3 to −3 were calculated, in a supercell of 55 atoms whose images lie 9.6 Å apart. There, at one mean-value k-point, away from Γ, VASP relaxed 21 defect structures with PBEsol, and then, with r²SCAN, the best at each charge that the defect held. A relaxation stops, often at its first step in the second functional, once it is predicted to gain under 4 meV more in the first or 8 meV in the second, and that gain is counted. One that runs out of steps may have up to 50 meV left. The size correction (after Kumagai and Oba) uses a static permittivity of 10.2 to 12.7 by axis. Of two sites it is on the one that is lowest at a charge of +3, by 0.19 eV in PBEsol. Its other charges were started only there, and on another site its levels may differ.", "VASP then ran DD-RSH-CAM on seven of the defect's structures and on the perfect cell, with the atoms held. Those are the states that were stable in r²SCAN or might become so, and the hybrid hasn't tested any other charge. The valence-band top is the perfect cell's highest level, moved by r²SCAN's step from its k-point to the true top, and the gap of 2.0 eV is DD-RSH-CAM's by our DFT code. DD-RSH-CAM's share of exact exchange falls from 100% at short range to 13% at long range, which is the inverse of the crystal's electronic permittivity, and is half way between at 0.4 Å.", "As the Fermi level rises through the gap, the defect's charge goes from +3 to +1, then −1, then −3. (+3/+1) lies 0.04 eV above the valence-band top and 1.94 eV below the conduction-band bottom. It takes more than one electron at once (negative U), and there the charge +2 lies 0.28 eV higher. (+1/−1) lies 0.94 eV above the valence-band top and 1.04 eV below the conduction-band bottom. It takes more than one electron at once (negative U), and there the charge 0 lies 0.27 eV higher. (−1/−3) lies 1.73 eV above the valence-band top and 0.25 eV below the conduction-band bottom. It takes more than one electron at once (negative U), and there the charge −2 lies 0.40 eV higher.", "Counting from the valence-band top, the study from r²SCAN's energies, in HSE06's gap of 1.7 eV, has (+1/−1) at 0.66 eV; (−1/−3) at 1.28 eV. That puts (+1/−1) 1.05 eV and (−1/−3) 0.43 eV below HSE06's conduction-band bottom.", "At a charge of +3, its 4 nearest Ga (at first 2.43 Å away) move by 0.5 to 0.7 Å outwards. At a charge of +1, its 4 nearest Ga (at first 2.43 Å away) move by up to 0.5 Å outwards and 0.5 Å inwards. At a charge of −1, its 4 nearest Ga (at first 2.43 Å away) move about 0.45 Å inwards. At a charge of −3, one Ga atom nearby moves 1.9 Å, into the empty site, and then has 3 Ga at 2.46 Å and 1 As at 2.96 Å.", "That near the valence-band top, and at so high a charge, (+3/+1) may not lie in the gap at all, given the error of the correction for the cell's size. That near the conduction-band bottom, and at so high a charge, (−1/−3) may not lie in the gap at all, given the error of the correction for the cell's size.", "At a charge of −3 it has in effect become Ga on As's site beside a vacancy of Ga. No barrier to that change was calculated, so a plain vacancy may persist, with other levels. Only the nearest neighbours are listed, so longer bonds may be left out.", "The study in r²SCAN has these doubts, which the hybrid hasn't tested. With the Fermi level at the valence-band top, S on As's site and a distant vacancy of S together cost 1.5 eV less, so there this vacancy may turn into such a pair."]}, "run_times": {"this_property": ["Our DFT code, r²SCAN DFPT permittivity and Born charges with their ground state (11 atoms, 100 k-points, further k-points of its own for the field's response): 81 s on 16 vCPUs (AMD EPYC).", "Our DFT code, RPA@r²SCAN dielectric matrix at one q-point with its ground state (11 atoms, 4 k-points, 1,049 empty bands, 150 eV screening cutoff): 67 s on 16 vCPUs (Intel Xeon).", "Our DFT code, DD-RSH-CAM single point (11 atoms, 64 k-points): 83 s on 16 vCPUs (AMD EPYC).", "Our DFT code, DD-RSH-CAM's screened stand-in single point with band energies (11 atoms, 64 k-points, bands at 4 k-points): 2.3 min on 16 vCPUs (AMD EPYC).", "Our DFT code, r²SCAN single point (11 atoms, 32 k-points): 12 s on 4 vCPUs (Intel Xeon).", "Our DFT code, HSE06 single point with band energies (11 atoms, 64 k-points, bands at 4 k-points): 1.8 min on 16 vCPUs (AMD EPYC).", "Our DFT code, r²SCAN single point with band energies (11 atoms, 72 k-points, bands at 4 k-points): 20 s on 4 vCPUs (Intel Xeon).", "Our DFT code, r²SCAN DFPT Γ-point phonons, permittivity and Born charges with their ground state (11 atoms, 100 k-points, further k-points of its own for the field's response): 2.2 min on 16 vCPUs (Intel Xeon).", "pydefect, finite-size charge corrections, 30 runs: 2 to 3 s each on 4 vCPUs, summing to 64 s.", "Its runs, timed or not, include those on the perfect crystal, and the semilocal search for the defect's structures."]}}